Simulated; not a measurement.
{"series": "Guests put into the same voids of amorphous ZrB₂, in which only the guest changes", "guest": "Ti", "host": "amorphous ZrB₂", "what": "One extra Ti atom, put in turn into each cell's roomiest void and the roomiest that lies 4.5 Å or more from that, and the lowest way that was found out of the place in which it comes to rest. That can be the site of a host atom, which it has pushed away. These are single hops, often uphill or with neighbours moving too, and not a path across the film.", "method": "Plane-wave PAW DFT in our DFT code, in neutral cells at the host's own lattice, with a Gaussian smearing of 0.1 eV and no vibrational terms. r²SCAN relaxed the atoms to about 0.025 eV/Å, and ran climbing-image elastic bands to 0.06, at the one k-point (¼, ¼, ¼) and without the program's default test that a top has only one unstable direction. Its energies are single points with a search for lower electronic states, on a shifted 2×2×2 mesh, with a smooth cutoff centred on 510 eV, and are extrapolated to no smearing. PBEsol and RPBE have the same structures, scaled to the host's volume in that functional, with no relaxation or search of their own, so a very low barrier can come out negative. They start from r²SCAN's state, or for a foreign guest from V to Ni afresh, with a moment on it.", "search": "The learned potential PET-MAD-S 1.6 let the guest fall, up to six times, to any lower state that it found within 2 Å or behind a barrier under 0.3 eV. It then pulled it in up to 16 directions until it rested in a well 2 Å or more away, and relaxed up to six of those paths. r²SCAN ran up to four of the lowest. From r²SCAN's start, another learned potential then made bands to up to 32 points around the guest, and r²SCAN ran up to three of the lowest. Where r²SCAN met a lower start, both searches proposed again from there, for up to six rounds in all. r²SCAN's lowest band from the last start that moves the guest 1.8 Å or more is given, with any that ends in a well preferred. In 4 of the voids a like guest's result pointed to a much lower path or site, so its path, or its whole structure with this guest in its place, was tried too, with more rounds from any lower start. ", "definitions": "The solution energy is the cell's with the guest, less the host's and that of an atom of the guest's element. Where the host relaxed to a lower state once the guest was taken out, that state is the reference (host_settled_by_eV). The barrier is the path's top over its start, and the top over the element is the sum of those two. Any settling of the glass along the path counts in its top and end. An element's reference is its crystal, relaxed in each functional: hexagonal close-packed Ti. A rate is (kT/h) exp(−barrier/kT), with that prefactor assumed, for a guest that is already at the start. It ignores the hop back, and so is no rate of diffusion. Neighbours lie within 0.45 Å of the sum of the two covalent radii. Charges and volumes are Bader's, and are null where the program warned of unstable basins at or beside the guest, and for Be, whose charges proved erratic. Moments are Hirshfeld's, and in a host that is otherwise no magnet a small one on the cell alone may be an artefact. atoms_near lists those within 3.6 Å of the guest, by their x, y and z from it in Å. band is at the one k-point, and gives each image's distance of the guest from its start in Å, and its energy in eV. Of the other bands, an unfinished one was usually stopped as too high, so its top is no saddle, and one to no well ends under 0.05 eV below its top. band's_warnings are the program's own codes. estimated_change_at_a_relaxed_volume_eV comes from the pressures and the bulk modulus, and isn't included in any value.", "lab_check": "This missed its check. It rests on three loose measurements of Cu's activation energy, with a mark of 25% on average. The last probably includes the energy of solution, and our mean top over the element is 58% under it. We found no value that we could use for amorphous Ta–N, Ta–Si–N, Ti–Si–N, W–N or a carbide. In 32 scored cases in metallic glasses the same barrier was on average 53% off, and too low in all. So these single hops' barriers and rates shouldn't be taken for those of long-range diffusion. No solution energy was checked.", "known_errors": "Sites differ, so in nitrides and carbides a case's mean solution energy has a standard error of about 0.24 eV (34% of its typical size), and its mean barrier one of 0.23 eV (18%). In other hosts those are 0.16 eV (26%) and 0.18 eV (16%). A missed path leaves a barrier too high, and a missed site leaves a solution energy too high and usually its barrier too low. A settling of the glass that no run exposed counts as binding, and leaves a solution energy too low. The later rounds of the search lowered the first round's top by over 0.1 eV in 161 of 791 voids. In 5% of hops the motion across the top is chiefly the host's, so the barrier of the guest's own step may differ. In 15 cases, a search twice as hard from another seed moved 90 solution energies by a mean of 0.24 eV (31% of their mean size): 22 down and 14 up by over 0.1 eV, and at worst by 2.0. It moved 88 barriers by a mean of 0.29 eV (22% of their mean size): 22 down and 24 up by over 0.1 eV, and at worst by 2.5. It moved those 15 cases' mean barriers by a mean of 0.16 eV (12% of their mean size). Going from the one k-point to the mesh moved 1309 barriers of voids and vacancies by a mean of 0.05 eV (5% of their mean size), and a 3×3×3 mesh then moved 16 voids' barriers by a mean of 0.02 eV (1% of their mean size). VASP's r²SCAN, on the same structures, differed from 23 barriers by a mean of 0.005 eV (0.5% of their mean size). The test of a top's order left 13 voids' barriers unchanged, 12 of them in metallic glasses. Three more, in trial cells of nitrides, gave no comparison, as the repeat found a lower start. No larger cell was tried.", "the_host": {"cells": "3 periodic cells with no surface, chosen from four or five for a low energy and no strong Bragg peak, though so small a cell can be partly ordered or demixed. Learned potentials quenched them from the melt (NEP89, under 1 GPa, at about 9 and 40 K/ps). The learned PET-MAD-S 1.6 annealed each briefly and kept whichever of 600 or more local disturbances, swaps of unlike atoms among them, lowered it, and r²SCAN relaxed it to about zero stress. Such a glass can still settle further, and a deposited film can be more porous, less pure or crystalline.", "atoms_in_a_cell": {"B": 80, "Zr": 40}, "in_r²SCAN_without_spin": {"density_g_cm3": 5.58, "one_cell's_rough_bulk_modulus_GPa": 190, "states_at_the_Fermi_level_per_eV_and_atom": 0.25, "mean_Bader_charges_e": {"B": -0.79, "Zr": 1.57}}}, "over_the_voids": {"solution_energy_eV": {"count": 6, "r²SCAN's_range": [-1.05, 0.66], "r²SCAN's_standard_error": 0.26, "methods'_agreement_beyond_0.05_eV": {"on_each_member's_sign": {"agree": 6, "disagree": 0}, "on_each_pair's_order": {"agree": 13, "disagree": 2}}}, "barrier_eV": {"count": 6, "r²SCAN's_range": [1.5], "r²SCAN's_standard_error": 0.53, "methods'_agreement_beyond_0.05_eV": {"on_each_member's_sign": {"agree": 6, "disagree": 0}, "on_each_pair's_order": {"agree": 13, "disagree": 1, "too_close_to_tell": 1}}}, "top_over_the_element_eV": {"count": 6, "r²SCAN's_standard_error": 0.53, "methods'_agreement_beyond_0.05_eV": {"on_each_member's_sign": {"agree": 6, "disagree": 0}, "on_each_pair's_order": {"agree": 15, "disagree": 0}}}}, "voids": [{"cell": 1, "took_the_site_of_a_host_atom": "B", "solution_energy_eV": {"r²SCAN": -0.62, "PBEsol": -0.71, "RPBE": -0.59}, "end_over_start_eV": {"PBEsol": 4.88, "RPBE": 4.66}, "log10_of_the_hop's_rate_per_s": {"100 °C": {"r²SCAN": -52.9, "PBEsol": -55.6, "RPBE": -51.6, "spread": 4.0}, "400 °C": {"r²SCAN": -23.3, "PBEsol": -24.8, "RPBE": -22.6, "spread": 2.2}}, "in_r²SCAN": {"start's_distance_from_the_void_Å": 1.2, "at_the_start": {"neighbours": {"B": {"count": 6, "shortest_Å": 2.3, "mean_Å": 2.5}, "Zr": {"count": 8, "shortest_Å": 2.8, "mean_Å": 3.07}}, "charge_e": 1.14, "volume_Å³": 11.7, "moment_μB": 0.0}, "host_atoms_displaced_over_1_Å_at_the_start": {"B": 2}, "rise_in_the_cell's_pressure_on_insertion_GPa": 2.2, "estimated_change_at_a_relaxed_volume_eV": {"solution_energy": -0.12, "barrier": -0.3}, "at_the_top": {"neighbours": {"B": {"count": 5, "shortest_Å": 2.07, "mean_Å": 2.29}, "Zr": {"count": 6, "shortest_Å": 2.26, "mean_Å": 2.91}}, "charge_e": 0.98, "volume_Å³": 11.3, "moment_μB": 0.0}, "moving_most_across_the_top": "the guest", "at_the_end": {"neighbours": {"B": {"count": 7, "shortest_Å": 2.06, "mean_Å": 2.36}, "Zr": {"count": 6, "shortest_Å": 2.21, "mean_Å": 2.96}}, "charge_e": 1.03, "volume_Å³": 10.3, "moment_μB": 0.0}, "jump_Å": 3.11, "neighbours_left_behind": 9, "other_atoms_that_moved_over_1_Å": [], "band": [[0.0, 0.0], [0.3, 0.51], [0.8, 1.83], [1.5, 3.26], [2.0, 4.2], [2.6, 4.94], [3.1, 4.73]], "other_bands'_tops_eV": ["4.97", "4.97", "6.88 (unfinished)", "7.75 (unfinished)", "8.00 (unfinished)"], "proposed_paths_that_gave_no_band": 1, "moved_with_spin": false, "rise_in_the_cell's_pressure_from_start_to_top_GPa": 2.08}}, {"cell": 1, "took_the_site_of_a_host_atom": "B", "doubts": ["Some of these results are doubtful; see the notes after them."], "barrier_eV": {"PBEsol": 2.9, "RPBE": 2.34}, "end_over_start_eV": {"PBEsol": 2.83}, "log10_of_the_hop's_rate_per_s": {"100 °C": {"r²SCAN": -18.5, "PBEsol": -26.3, "RPBE": -18.7, "spread": 7.8}, "400 °C": {"r²SCAN": -4.2, "PBEsol": -8.6, "RPBE": -4.4, "spread": 4.4}}, "in_r²SCAN": {"start's_distance_from_the_void_Å": 1.8, "at_the_start": {"neighbours": {"B": {"count": 7, "shortest_Å": 2.21, "mean_Å": 2.36}, "Zr": {"count": 8, "shortest_Å": 2.76, "mean_Å": 3.23}}, "charge_e": 1.33, "volume_Å³": 10.2, "moment_μB": 0.0}, "host_atoms_displaced_over_1_Å_at_the_start": {"B": 3}, "rise_in_the_cell's_pressure_on_insertion_GPa": 2.62, "estimated_change_at_a_relaxed_volume_eV": {"solution_energy": -0.16, "barrier": -0.41}, "at_the_top": {"neighbours": {"B": {"count": 5, "shortest_Å": 2.07, "mean_Å": 2.27}, "Zr": {"count": 7, "shortest_Å": 2.74, "mean_Å": 3.12}}, "charge_e": null, "moment_μB": 0.0}, "moving_most_across_the_top": "the guest", "at_the_end": {"neighbours": {"B": {"count": 5, "shortest_Å": 2.03, "mean_Å": 2.33}, "Zr": {"count": 7, "shortest_Å": 2.64, "mean_Å": 3.13}}, "charge_e": 1.02, "volume_Å³": 11.7, "moment_μB": 0.0}, "jump_Å": 2.0, "neighbours_left_behind": 6, "other_atoms_that_moved_over_1_Å": ["B 1.4", "B 1.3", "B 1.3", "Zr 1.2", "B 1.2"], "band": [[0.0, 0.0], [0.1, 0.31], [0.1, 0.46], [0.2, 0.79], [0.3, 0.97], [0.5, 1.21], [0.8], [1.1, 2.12], [1.5, 2.37], [1.8, 2.49], [2.0, 2.43]], "other_bands'_tops_eV": ["3.04 (unfinished)", "5.76 (unfinished)", "8.01 (unfinished)"], "moved_with_spin": false, "rise_in_the_cell's_pressure_from_start_to_top_GPa": 2.37}, "notes_on_the_results": {"doubts": ["The end lies under 0.05 eV below the top, on the band or in the single points, so the guest may fall straight back."]}}, {"cell": 2, "solution_energy_eV": {"r²SCAN": -0.09, "PBEsol": -0.32, "RPBE": -0.11}, "barrier_eV": {"r²SCAN": 1.5, "PBEsol": 1.8, "RPBE": 1.54}, "top_over_the_element_eV": {"r²SCAN": 1.41, "PBEsol": 1.48, "RPBE": 1.43}, "end_over_start_eV": {"r²SCAN": 0.43, "PBEsol": 0.69, "RPBE": 0.6}, "log10_of_the_hop's_rate_per_s": {"100 °C": {"r²SCAN": -7.4, "PBEsol": -11.5, "RPBE": -7.9, "spread": 4.1}, "400 °C": {"r²SCAN": 1.9, "PBEsol": -0.3, "RPBE": 1.6, "spread": 2.2}}, "in_r²SCAN": {"start's_distance_from_the_void_Å": 0.7, "at_the_start": {"neighbours": {"B": {"count": 6, "shortest_Å": 2.27, "mean_Å": 2.51}, "Zr": {"count": 8, "shortest_Å": 2.72, "mean_Å": 3.13}}, "charge_e": 0.74, "volume_Å³": 13.2, "moment_μB": 0.0}, "host_atoms_displaced_over_1_Å_at_the_start": {"B": 1}, "rise_in_the_cell's_pressure_on_insertion_GPa": 1.61, "estimated_change_at_a_relaxed_volume_eV": {"solution_energy": -0.06, "barrier": -0.1}, "at_the_top": {"neighbours": {"B": {"count": 5, "shortest_Å": 2.33, "mean_Å": 2.51}, "Zr": {"count": 7, "shortest_Å": 2.51, "mean_Å": 3.04}}, "charge_e": 0.88, "volume_Å³": 12.5, "moment_μB": 0.4, "cell's_moment_μB": 0.6, "moment's_size_in_each_method_μB": {"r²SCAN": 0.4, "PBEsol": 0.0, "RPBE": 0.0}}, "moving_most_across_the_top": "the guest", "at_the_end": {"neighbours": {"B": {"count": 6, "shortest_Å": 2.25, "mean_Å": 2.36}, "Zr": {"count": 7, "shortest_Å": 2.43, "mean_Å": 2.99}}, "charge_e": 0.96, "volume_Å³": 11.0, "moment_μB": 0.0}, "jump_Å": 2.22, "neighbours_left_behind": 8, "other_atoms_that_moved_over_1_Å": ["B 1.8", "B 1.7", "B 1.1"], "band": [[0.0, 0.0], [0.0, 0.06], [0.1, 0.89], [0.1, 1.29], [0.2, 0.7], [0.2, 0.48], [0.3, 1.05], [1.0], [1.4, 1.41], [2.1, 0.76], [2.2, 0.59]], "other_bands'_tops_eV": ["2.12", "2.69 (unfinished)", "2.69 (unfinished)", "3.60 (unfinished)"], "moved_with_spin": false, "rise_in_the_cell's_pressure_from_start_to_top_GPa": 1.04}}, {"cell": 2, "solution_energy_eV": {"r²SCAN": 0.66, "PBEsol": 0.71, "RPBE": 0.75}, "barrier_eV": {"r²SCAN": 2.72, "PBEsol": 2.53, "RPBE": 2.54}, "top_over_the_element_eV": {"r²SCAN": 3.38, "PBEsol": 3.24, "RPBE": 3.29}, "end_over_start_eV": {"r²SCAN": 0.25, "PBEsol": 0.24, "RPBE": 0.27}, "log10_of_the_hop's_rate_per_s": {"100 °C": {"r²SCAN": -23.9, "PBEsol": -21.3, "RPBE": -21.5, "spread": 2.6}, "400 °C": {"r²SCAN": -7.2, "PBEsol": -5.8, "RPBE": -5.9, "spread": 1.4}}, "in_r²SCAN": {"start's_distance_from_the_void_Å": 1.0, "at_the_start": {"neighbours": {"B": {"count": 7, "shortest_Å": 2.11, "mean_Å": 2.52}, "Zr": {"count": 7, "shortest_Å": 2.48, "mean_Å": 3.0}}, "charge_e": 1.03, "volume_Å³": 10.8, "moment_μB": 0.0}, "host_atoms_displaced_over_1_Å_at_the_start": {"B": 1}, "rise_in_the_cell's_pressure_on_insertion_GPa": 2.12, "estimated_change_at_a_relaxed_volume_eV": {"solution_energy": -0.11, "barrier": -0.02}, "at_the_top": {"neighbours": {"B": {"count": 7, "shortest_Å": 2.02, "mean_Å": 2.33}, "Zr": {"count": 7, "shortest_Å": 2.63, "mean_Å": 3.15}}, "charge_e": 1.24, "volume_Å³": 10.0, "moment_μB": 0.0, "atoms_near": "B -1.00 -1.65 0.61; B -1.25 -1.26 -1.11; B 1.71 1.07 0.76; B 2.24 -0.27 0.07; B 1.73 -1.63 -0.70; B -1.16 2.35 -0.20; Zr 1.16 1.96 -1.32; B 0.71 -1.26 -2.25; Zr -2.05 0.76 -1.82; Zr 0.19 2.41 1.90; Zr 1.17 -2.13 1.89; Zr -2.73 1.23 1.37; B 3.37 0.99 -0.04; Zr -1.63 -1.14 2.95; B -1.23 -3.13 1.25; Zr -0.15 -3.36 -1.26"}, "moving_most_across_the_top": "B, 2.7 Å from the guest", "at_the_end": {"neighbours": {"B": {"count": 9, "shortest_Å": 2.05, "mean_Å": 2.34}, "Zr": {"count": 7, "shortest_Å": 2.73, "mean_Å": 3.07}}, "charge_e": 1.22, "volume_Å³": 9.2, "moment_μB": 0.0}, "jump_Å": 3.79, "neighbours_left_behind": 10, "other_atoms_that_moved_over_1_Å": ["B 2.1"], "band": [[0.0, 0.0], [0.3, 1.33], [0.2, 2.4], [0.2, 2.65], [1.4, 1.76], [1.4, 0.72], [1.3, 2.71], [2.0, 2.54], [3.5, 1.56], [3.4, 0.67], [3.8, 0.13]], "other_bands'_tops_eV": ["3.63", "3.93 (unfinished)", "3.93 (unfinished)", "4.24 (unfinished)", "4.25 (unfinished)", "4.56 (unfinished)"], "moved_with_spin": false, "rise_in_the_cell's_pressure_from_start_to_top_GPa": 0.19}}, {"cell": 3, "solution_energy_eV": {"r²SCAN": -1.05, "PBEsol": -1.02, "RPBE": -0.96}, "barrier_eV": {"r²SCAN": 3.7, "PBEsol": 3.74, "RPBE": 3.47}, "top_over_the_element_eV": {"r²SCAN": 2.65, "PBEsol": 2.72, "RPBE": 2.52}, "end_over_start_eV": {"r²SCAN": 2.76, "PBEsol": 2.92, "RPBE": 2.59}, "log10_of_the_hop's_rate_per_s": {"100 °C": {"r²SCAN": -37.1, "PBEsol": -37.7, "RPBE": -34.0, "spread": 3.7}, "400 °C": {"r²SCAN": -14.6, "PBEsol": -14.9, "RPBE": -12.8, "spread": 2.1}}, "in_r²SCAN": {"start's_distance_from_the_void_Å": 1.4, "at_the_start": {"neighbours": {"B": {"count": 7, "shortest_Å": 2.23, "mean_Å": 2.48}, "Zr": {"count": 7, "shortest_Å": 2.95, "mean_Å": 3.2}}, "charge_e": 1.18, "volume_Å³": 11.9, "moment_μB": 0.0}, "host_atoms_displaced_over_1_Å_at_the_start": {"B": 3, "Zr": 1}, "rise_in_the_cell's_pressure_on_insertion_GPa": 2.6, "estimated_change_at_a_relaxed_volume_eV": {"solution_energy": -0.14, "barrier": -0.22}, "at_the_top": {"neighbours": {"B": {"count": 5, "shortest_Å": 2.08, "mean_Å": 2.25}, "Zr": {"count": 7, "shortest_Å": 2.8, "mean_Å": 3.19}}, "charge_e": 0.97, "volume_Å³": 13.0, "moment_μB": 0.2, "cell's_moment_μB": 0.5}, "moving_most_across_the_top": "B, 2.1 Å from the guest", "at_the_end": {"neighbours": {"B": {"count": 7, "shortest_Å": 2.15, "mean_Å": 2.39}, "Zr": {"count": 8, "shortest_Å": 3.01, "mean_Å": 3.23}}, "charge_e": null, "moment_μB": 0.0}, "jump_Å": 3.55, "neighbours_left_behind": 9, "other_atoms_that_moved_over_1_Å": ["B 3.1", "B 2.1", "B 2.1", "Zr 1.1"], "band": [[0.0, 0.0], [0.3, 0.31], [1.3, 1.75], [1.8, 2.35], [2.4, 3.12], [3.1, 3.55], [3.1, 3.6], [3.5, 2.81], [3.6, 2.5], [3.5, 2.63], [3.5, 2.67]], "band's_warnings": ["neb_end_point"], "other_bands'_tops_eV": ["4.48 (unfinished)"], "moved_with_spin": false, "rise_in_the_cell's_pressure_from_start_to_top_GPa": 1.51}}, {"cell": 3, "doubts": ["Some of these results are doubtful; see the notes after them."], "solution_energy_eV": {"PBEsol": -1.25, "RPBE": -0.89}, "barrier_eV": {"r²SCAN": 1.6, "PBEsol": 1.76, "RPBE": 1.59}, "top_over_the_element_eV": {"PBEsol": 0.51, "RPBE": 0.7}, "end_over_start_eV": {"r²SCAN": 1.26, "PBEsol": 1.42, "RPBE": 1.27}, "log10_of_the_hop's_rate_per_s": {"100 °C": {"r²SCAN": -8.7, "PBEsol": -10.9, "RPBE": -8.6, "spread": 2.3}, "400 °C": {"r²SCAN": 1.2, "PBEsol": -0.1, "RPBE": 1.2, "spread": 1.3}}, "host_settled_by_eV": {"r²SCAN": 0.81}, "in_r²SCAN": {"start's_distance_from_the_void_Å": 1.0, "at_the_start": {"neighbours": {"B": {"count": 8, "shortest_Å": 2.22, "mean_Å": 2.42}, "Zr": {"count": 7, "shortest_Å": 2.79, "mean_Å": 3.07}}, "charge_e": 1.19, "volume_Å³": 10.4, "moment_μB": 0.0, "atoms_near": "B 2.01 0.80 0.50; B -1.22 -1.62 -1.14; B -1.38 1.52 -1.23; B 0.18 -2.37 -0.38; B 1.00 1.52 1.59; B -1.28 -0.08 -2.07; B 1.84 1.05 -1.20; B -0.53 1.97 1.81; Zr -2.75 0.31 0.33; Zr 1.13 -1.32 -2.25; Zr 0.35 2.87 -0.28; Zr 1.46 -2.00 1.63; Zr -0.64 -0.03 3.10; Zr -1.69 -2.50 1.30; Zr 0.18 1.60 -3.17"}, "host_atoms_displaced_over_1_Å_at_the_start": {"B": 6}, "rise_in_the_cell's_pressure_on_insertion_GPa": 1.09, "estimated_change_at_a_relaxed_volume_eV": {"solution_energy": -0.06, "barrier": -0.09}, "at_the_top": {"neighbours": {"B": {"count": 6, "shortest_Å": 2.18, "mean_Å": 2.29}, "Zr": {"count": 8, "shortest_Å": 2.55, "mean_Å": 3.25}}, "charge_e": 1.22, "volume_Å³": 10.7, "moment_μB": 0.0}, "moving_most_across_the_top": "the guest", "at_the_end": {"neighbours": {"B": {"count": 8, "shortest_Å": 2.22, "mean_Å": 2.37}, "Zr": {"count": 7, "shortest_Å": 2.7, "mean_Å": 3.17}}, "charge_e": 1.34, "volume_Å³": 9.8, "moment_μB": 0.0}, "jump_Å": 2.31, "neighbours_left_behind": 7, "other_atoms_that_moved_over_1_Å": ["Zr 1.6", "B 1.3", "B 1.1"], "band": [[0.0, 0.0], [0.3, 0.25], [0.6, 1.01], [0.8, 0.95], [1.3, 1.6], [2.2, 1.43], [2.3, 1.19]], "other_bands'_tops_eV": ["1.60", "1.60", "3.08 (unfinished)", "3.12 (unfinished)", "4.79 (unfinished)"], "moved_with_spin": false, "rise_in_the_cell's_pressure_from_start_to_top_GPa": 0.88}, "notes_on_the_results": {"doubts": ["The host settled by 0.8 eV around this guest, so its cell is no longer quite the one that other guests met."]}}], "run_times": ["a search for paths on the learned potential PET-MAD-S 1.6 (121 atoms): 4,067 s on 16 vCPUs (AMD EPYC).", "r²SCAN relaxations and elastic bands in our DFT code, for a guest in a void, 23 runs (121 atoms): 18 to 145 s each on one H100.", "searches for saddles and their ends with a learned potential, and not DFT, 10 runs (121 atoms): 38 to 172 s each on one shared H100.", "a search for paths on the learned potential PET-MAD-S 1.6, 4 runs (121 atoms): 983 to 1,752 s each on 4 vCPUs (AMD EPYC).", "searches for lower electronic states, and single points in r²SCAN, PBEsol and RPBE, in our DFT code, 9 runs (120 to 121 atoms): 20 to 78 s each on one H100.", "r²SCAN relaxation of an element's crystal in our DFT code (2 atoms): 12 s on 8 vCPUs (AMD EPYC).", "PBEsol relaxation of an element's crystal in our DFT code (2 atoms): 8 s on 8 vCPUs (AMD EPYC).", "RPBE relaxation of an element's crystal in our DFT code (2 atoms): 8 s on 8 vCPUs (AMD EPYC).", "searches for lower electronic states, and single points in r²SCAN, PBEsol and RPBE, in our DFT code (120 atoms): 20 s on one H200."]}